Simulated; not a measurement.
{"formula": "Zr4Co7Si6", "space_group": "Im-3m", "property": "magnetic ground state among collinear orders", "method": {"name": "r²SCAN", "program": "dft", "known_error": "On metals of V to Ni other than oxides and halides in our tests, it told rightly whether a magnet has a net moment or is an antiferromagnet in 82 of 96, made strong magnets' net moments 14% too large on average, and gave moments to 13 of 22 that have no magnetic order. Its competing phases and elements may have used any of our builds. Put on one zero, their energies agreed within 0.13 meV per atom in nine of ten, but about one magnetic run in fifty ended in another state."}, "notes": ["The moments are spins alone, and a site's is that within a sphere whose radius is about 0.4 of its atom's shortest bond.", "A label such as Co1 counts that element's sites, in the structure's order.", "The polarisation is averaged over about 0.1 eV.", "Moments that are too large can reverse the polarisation's sign, as they do in iron.", "r²SCAN puts the magnetic metals Cr, Fe and Co too low in energy beside many of their compounds, so one that has been made can seem unstable, most of all where that element is among its competing phases.", "In our tests r²SCAN made most magnetic metals' net moments too large, a few by over half. A weak moment can be several times too large, and even a large one may not be real."], "caution": "Some of these results are doubtful; see the notes after them.", "structure": {"cell": {"a": 7.695}, "sites": [["Zr", "8c", 0.25, 0.25, 0.25], ["Co", "2a", 0, 0, 0], ["Co", "12d", 0.25, 0, 0.5], ["Si", "12e", 0.3273, 0, 0]], "relaxed_in": "r²SCAN", "starting_structure": "a calculated one from the Open Quantum Materials Database"}, "values": {"magnetic_order": "ferromagnetic", "kind_of_order_is_decided_in_this_method": true, "net_moment_μB_per_formula_unit": 0.87, "magnetisation_T": 0.044, "site_moments_μB": {"Co1": 0.37, "Co2": 0.11}, "spin_polarisation_at_fermi_level_percent": 63, "list_of_orders": [{"order": "parallel spins", "energy_meV_per_magnetic_atom": 0}, {"order": "spins opposed in all of the Co1–Co1 pairs at 6.66 Å", "energy_meV_per_magnetic_atom": 11.3}, {"order": "spins opposed in 3/4 of the Co1–Co1 pairs at 6.66 Å", "energy_meV_per_magnetic_atom": 16.1}, {"order": "no moments", "energy_meV_per_magnetic_atom": 19.3}]}, "ground_state": {"method": "r²SCAN", "program": "dft", "energy_above_hull_meV_per_atom": 22}, "notes_on_the_results": {"notes": ["By their coarse meshes of k-points, the list's energies can be several meV off.", "DFT often gives a metal weak moments that the real one lacks, so this one's may not be real.", "This is the lowest state found from five collinear starts. The list's distances and energies, per magnetic atom, are from rougher runs with fewer k-points, on the structure relaxed from parallel spins. With the full k-points, and relaxed only where that promised a gain, the best other state lies 9.9 meV per magnetic atom higher. The atoms that count as magnetic here are 1/7 of the Co.", "It isn't a half-metal: the minority spin has a gap of 0.49 eV, but the Fermi level lies 0.06 eV above it."]}}